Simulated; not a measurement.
{"formula": "C6H7NS", "space_group": "P-1", "property": "spin–orbit splittings at the band edges", "method": {"name": "r²SCAN with spin–orbit coupling", "program": "dft", "known_error": "In our tests on 11 semiconductors with no atom heavier than tellurium, r²SCAN's split-off energies were typically 5% under the measured ones (in Carrier and Wei, arXiv:cond-mat/0403409), while its gaps are usually too narrow, and its spin splittings have had only one test against measurement (Sakano et al., arXiv:1205.3005)."}, "notes": ["The bands, and so the gap, were made self-consistent with spin–orbit coupling, with no atom moved.", "The crystal has an inversion, which with time reversal keeps every level twofold, so no band's spins are split.", "Coordinates of k are in the reciprocal axes of the conventional cell.", "The remaining notes are on the crystal's structure and ground state.", "In a crystal of molecules, the gap in r²SCAN+rVV10 was typically 35 to 45% narrower than by G₀W₀ in our tests."], "values": {"r²SCAN_gap_without_the_coupling_eV": 2.48, "r²SCAN_gap_with_the_coupling_eV": 2.48, "valence_top_at": "zone-boundary point k = (0.5, 0, 0)", "conduction_bottom_at": "near k = (0.02, 0.37, 0.17)", "valence_spin_splitting_meV": 0, "valence_spin_splitting_coefficient_α_eV_Å": 0, "conduction_spin_splitting_meV": 0, "conduction_spin_splitting_coefficient_α_eV_Å": 0}, "structure": {"cell": {"a": 7.473, "b": 8.832, "c": 9.074, "alpha": 87.68, "beta": 81.03, "gamma": 89.68}, "sites": [["C", "2i", 0.0532, 0.0073, 0.2941], ["C", "2i", 0.0769, 0.8117, 0.0656], ["C", "2i", 0.0902, 0.1407, 0.8695], ["C", "2i", 0.111, 0.0376, 0.7519], ["C", "2i", 0.1852, 0.5809, 0.3859], ["C", "2i", 0.208, 0.6055, 0.5294], ["C", "2i", 0.2172, 0.9563, 0.2261], ["C", "2i", 0.2341, 0.4412, 0.3182], ["C", "2i", 0.2918, 0.5244, 0.7691], ["C", "2i", 0.3057, 0.3312, 0.4117], ["C", "2i", 0.3243, 0.3607, 0.5552], ["C", "2i", 0.4061, 0.8041, 0.0426], ["H", "2i", 0.0508, 0.0839, 0.3845], ["H", "2i", 0.0945, 0.7345, 0.975], ["H", "2i", 0.126, 0.67, 0.3239], ["H", "2i", 0.1607, 0.5041, 0.8389], ["H", "2i", 0.1771, 0.7125, 0.5822], ["H", "2i", 0.2064, 0.1818, 0.9137], ["H", "2i", 0.3447, 0.9865, 0.2602], ["H", "2i", 0.3325, 0.6418, 0.776], ["H", "2i", 0.3488, 0.2217, 0.3701], ["H", "2i", 0.3774, 0.2766, 0.6273], ["H", "2i", 0.3942, 0.45, 0.8056], ["H", "2i", 0.4044, 0.6804, 0.0491], ["H", "2i", 0.4324, 0.8438, 0.9257], ["H", "2i", 0.5089, 0.8477, 0.1026], ["N", "2i", 0.2297, 0.8604, 0.1121], ["N", "2i", 0.2773, 0.4965, 0.6137], ["S", "2i", 0.2105, 0.4098, 0.1388], ["S", "2i", 0.3165, 0.973, 0.6701]], "relaxed_in": "r²SCAN+rVV10", "starting_structure": "a measured one from the Crystallography Open Database"}, "ground_state": {"method": "r²SCAN+rVV10", "program": "dft", "energy_above_hull_meV_per_atom": 179, "magnetic_order": "none"}, "notes_on_the_results": {"notes": ["Without the coupling, neither edge is a threefold level that lies clear of the other bands, so no split-off energy is given.", "The remaining notes are on the crystal's structure and ground state.", "Its volume ends 7% smaller than in the measured structure from which it began. The calculation leaves out thermal and zero-point expansion.", "Another structure of this formula, in space group P2_1/c, made of separate C₆H₇NS molecules whose atoms are bonded differently, lies 42 meV per atom below the crystal."]}, "run_times": {"this_property": ["r²SCAN single point, 2 runs (60 atoms): 8 s (3×3×3 k-mesh) and 23 s (72 k-points) on 16 vCPUs (Intel Xeon).", "r²SCAN single point with band energies, 4 runs (60 atoms, 3×3×3 k-mesh): from 12 s (bands at 15 k-points) to 26 s (bands at 45 k-points) on 16 vCPUs (Intel Xeon), summing to 81 s.", "r²SCAN+SOC single point with band energies (60 atoms, 3×3×3 k-mesh, with a search for the band edges over many further k-points): 32 s on 16 vCPUs (Intel Xeon).", "Together these used 38 vCPU-minutes."]}}